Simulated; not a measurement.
{"material": "amorphous Al₅₀Si₅₀ oxynitride with 38% N", "nominal_atomic_percent": {"Al": 20.24, "N": 22.62, "O": 36.9, "Si": 20.24}, "how_its_cells_were_made": "The learned potential PET-MAD-S 1.6 cooled 6 melts of about 100 atoms (starting temperature 3800 to 4200 K) at 83 to 92 K/ps, with its pressure corrected to DFT's, to 45% of their starting temperature, and then to 300 K in a few ps. VASP, in r²SCAN+rVV10 without spin, then relaxed each glass's atoms and volume at 0 K. Springs kept the hot anions from pairing. So fast a quench leaves more disorder than a real glass has, and the composition may really crystallise or unmix.", "cell": "Number 2 of 6. One cell's values scatter about the glass's.", "atoms_in_the_cell": {"Al": 21, "N": 23, "O": 37, "Si": 20}, "structure": {"method": "A learned potential's quench, last relaxed in r²SCAN+rVV10 by our DFT code.", "cubic_cell_side_angstrom": 10.409, "positions_angstrom": {"Al": [[1.96, 1.17, 6.94], [5.4, 8.2, 6.53], [4.42, 10.13, 0.9], [5.38, 9.96, 8.45], [7.62, 1.53, 8.73], [3.13, 7.51, 8.6], [0.51, 3.27, 8.13], [1.23, 5.87, 6.4], [2.12, 2.23, 4.07], [1.64, 5.27, 3.94], [2.94, 4.89, 10.25], [6.69, 5.97, 4.76], [1.47, 9.47, 10.35], [4.92, 1.95, 3.02], [2.83, 7.51, 1.55], [6.94, 1.43, 1.54], [8.18, 9.62, 6.83], [5.8, 2.47, 7.0], [3.0, 3.99, 6.58], [7.05, 8.43, 0.08], [4.14, 6.5, 5.06]], "N": [[0.14, 5.6, 5.0], [6.62, 5.05, 8.94], [8.68, 0.77, 7.47], [9.78, 3.3, 2.46], [9.96, 8.82, 3.75], [0.62, 1.16, 3.92], [1.72, 1.95, 8.55], [8.37, 5.06, 0.81], [7.81, 9.84, 5.07], [5.55, 6.34, 6.36], [4.61, 8.58, 4.83], [5.23, 6.31, 3.5], [7.59, 3.09, 7.26], [3.82, 5.86, 8.84], [4.18, 8.7, 2.06], [2.77, 5.46, 5.41], [8.09, 7.12, 4.84], [1.94, 3.73, 3.06], [1.0, 4.81, 0.51], [9.46, 3.99, 9.02], [7.86, 1.11, 0.02], [8.47, 2.01, 4.74], [4.68, 3.83, 7.16]], "O": [[1.31, 2.14, 0.95], [4.66, 3.68, 3.23], [7.96, 4.94, 3.71], [5.9, 1.47, 5.58], [8.84, 0.77, 2.33], [6.51, 9.3, 7.26], [8.4, 9.05, 0.94], [10.34, 2.69, 6.58], [7.15, 2.99, 2.24], [5.1, 1.3, 1.35], [5.82, 1.26, 8.35], [2.11, 9.34, 4.21], [9.71, 6.55, 2.64], [6.85, 8.54, 3.0], [4.26, 8.63, 7.86], [9.55, 8.32, 7.33], [0.64, 10.01, 6.15], [1.15, 8.48, 1.49], [5.63, 9.52, 10.12], [1.82, 6.87, 3.07], [5.71, 4.63, 1.09], [3.59, 1.01, 3.83], [1.38, 9.51, 8.55], [3.24, 0.09, 6.3], [2.91, 0.33, 0.07], [6.36, 6.97, 0.63], [2.42, 2.51, 5.79], [3.51, 5.75, 1.44], [2.65, 8.0, 10.2], [1.56, 4.6, 7.56], [3.38, 3.2, 10.29], [8.56, 5.86, 7.36], [1.62, 7.45, 7.19], [7.69, 7.93, 8.94], [9.94, 6.62, 9.47], [6.36, 0.86, 3.25], [0.06, 0.04, 0.15]], "Si": [[8.85, 2.12, 6.44], [0.42, 7.73, 2.72], [2.37, 1.94, 10.12], [9.21, 6.04, 4.16], [7.13, 0.92, 4.69], [5.15, 5.26, 7.93], [8.89, 7.11, 8.34], [9.56, 1.85, 3.39], [5.28, 8.13, 3.18], [0.73, 8.84, 7.31], [0.62, 9.98, 4.42], [0.94, 3.54, 1.71], [8.18, 8.61, 4.04], [8.29, 4.08, 2.21], [4.75, 5.03, 2.32], [3.49, 9.98, 4.79], [9.03, 0.12, 0.75], [9.86, 5.12, 10.25], [8.06, 4.46, 8.14], [6.77, 5.48, 0.21]]}}, "density": {"method": "The volume that VASP's r²SCAN+rVV10 gave after the learned potential's quench.", "known_error": "It was 4% from the measured density (root mean square) in 45 oxide glasses and dense films.", "g_per_cm3": 3.01}, "thermal_conductivity": {"method": "Calculated by the harmonic theory of Allen and Feldman, in r²SCAN+rVV10 without spin, by our plane-wave PAW DFT code. That relaxed the cell's atoms again at its volume, to 0.003 eV/Å, and found its force constants by perturbation theory, at 500 eV and Γ. They were interpolated to 4×4×4 wavevectors, with the long-ranged forces of the Born charges. A mode's diffusivity sums its couplings to the others by the heat flux, and we gave that sum's delta function a Gaussian's standard deviation of 1.6 meV, which is four spacings of the lower half of the modes. The modes have Bose–Einstein statistics, and the structure is frozen at every temperature. Anharmonicity, the long free paths of sound waves, any electrons' heat and a film's interfaces are left out.", "known_error": "It usually reads low, and it failed its check on films. For about 55 bulk oxide glasses at room temperature, it gave a median 0.8 of the measured value, and 0.65 to 1.1 for eight in ten. About a quarter of those were measured as diffusivities, which we multiplied by our own heat capacities. For 19 oxide and nitride films the median was 0.8 too, but that range was 0.5 to 1.6, and it predicted the changes between one laboratory's films no better than assuming none. In–Zn and In–Ga–Zn oxides read 0.45 to 0.75, and no oxide of Hf or Zr could be checked. Other temperatures are nearly unchecked, and the cold values can be much lower still, as Si₃N₄'s was at 100 K.", "at_300_k_w_per_m_k": 1.3, "along_x_y_and_z_at_300_k_w_per_m_k": [1.3, 1.36, 1.25], "by_temperature_w_per_m_k": {"100 K": 0.507, "150 K": 0.8, "200 K": 1.02, "250 K": 1.18, "300 K": 1.3, "400 K": 1.46, "500 K": 1.56, "600 K": 1.62}}, "dielectric_response": {"method": "Perturbation theory in r²SCAN+rVV10 by our DFT code, on a shifted 2×2×2 mesh, with the ions' part from the harmonic modes at Γ. One soft mode can dominate that part in a cell.", "known_error": "These weren't themselves checked against measurements. In 356 oxide cells both constants were a median 2% above those of a method in VASP, whose static constant erred by about 25% against measured oxides. That one was 1.6 to 1.8 times too high for five of nine films with much La or Zr, and only 0.4 to 0.6 of the four highest measured constants, those of Nb₂O₅, SrTa₂O₆, LaLuO₃ and a bismuth borate.", "electronic_dielectric_constant": 3.25, "static_dielectric_constant": 8.58, "mean_born_charges_e": {"Al": 2.76, "N": -2.24, "O": -1.9, "Si": 3.18}}, "run_times": ["r²SCAN+rVV10 relaxation, perturbation theory with a field and Allen–Feldman sums in our DFT code (101 atoms): 285 s on 16 vCPUs (AMD EPYC)."]}